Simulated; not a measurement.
{"material": "amorphous Si₉₃O₇ at 2.329 g/cm³", "nominal_atomic_percent": {"O": 7.0, "Si": 93.0}, "how_its_cells_were_made": "Learned potentials (NEPs) cooled 6 melts of about 100 atoms (starting temperature 2000 to 2200 K) at 3.4 to 60 K/ps, at the stated density. Of several coolings of each, the amorphous one of lowest energy was annealed by the learned potential PET-MAD. The amorphous ones were 6 from NEP89. VASP, in r²SCAN+rVV10 without spin, then relaxed each glass's atoms at 0 K. Springs hindered gas molecules from forming while it was hot. The density is an input. So fast a quench leaves far more dangling bonds than a real film has, and the composition may really crystallise or unmix.", "cell": "Number 2 of 6. One cell's values scatter about the glass's.", "atoms_in_the_cell": {"O": 7, "Si": 93}, "structure": {"method": "A learned potential's quench, last relaxed in r²SCAN+rVV10 by our DFT code.", "cubic_cell_side_angstrom": 12.476, "positions_angstrom": {"O": [[8.97, 1.5, 3.8], [7.98, 0.98, 11.62], [10.64, 1.18, 1.69], [11.54, 1.74, 4.1], [7.9, 1.87, 1.52], [7.15, 3.43, 3.46], [10.24, 3.56, 2.75]], "Si": [[0.96, 6.8, 1.3], [1.62, 4.5, 11.47], [7.76, 0.6, 10.04], [1.57, 1.52, 1.58], [4.64, 3.11, 0.25], [5.14, 9.02, 2.61], [2.51, 3.66, 1.04], [6.49, 6.45, 6.05], [0.87, 6.11, 6.01], [0.42, 2.43, 4.75], [6.5, 10.88, 10.17], [10.91, 10.96, 10.43], [7.37, 8.26, 2.54], [8.83, 4.94, 8.84], [3.57, 7.63, 3.69], [11.66, 1.67, 11.03], [12.32, 2.78, 6.96], [11.96, 0.71, 0.79], [11.0, 8.47, 3.97], [11.06, 4.98, 2.78], [0.62, 10.28, 11.56], [2.73, 6.88, 7.2], [10.1, 0.61, 9.53], [2.24, 6.68, 11.86], [5.55, 0.7, 3.28], [8.62, 10.12, 3.37], [0.18, 8.3, 5.57], [8.12, 10.98, 1.18], [11.81, 4.11, 11.35], [5.67, 6.63, 9.89], [4.37, 2.52, 10.48], [11.02, 5.28, 9.5], [11.08, 7.44, 10.3], [9.76, 6.4, 4.01], [0.21, 8.75, 2.34], [0.65, 4.75, 4.05], [6.47, 2.59, 9.49], [8.44, 6.66, 7.32], [3.0, 0.66, 10.64], [6.8, 9.68, 12.2], [11.79, 5.02, 7.31], [12.38, 9.45, 7.57], [4.02, 1.94, 4.58], [10.55, 11.98, 5.98], [0.83, 8.11, 10.67], [0.09, 11.76, 7.44], [8.87, 3.38, 7.0], [4.63, 9.03, 0.36], [7.96, 5.16, 0.11], [4.1, 5.56, 8.45], [9.85, 5.33, 6.05], [1.77, 9.11, 4.02], [2.86, 3.99, 9.57], [2.01, 0.99, 3.81], [3.05, 0.11, 0.43], [4.57, 6.82, 12.04], [2.98, 10.47, 11.97], [5.0, 11.02, 3.91], [2.26, 11.72, 6.61], [11.39, 5.78, 0.64], [2.66, 11.24, 4.39], [1.79, 8.55, 8.57], [12.05, 10.82, 1.23], [6.6, 2.85, 7.15], [10.53, 9.19, 8.91], [10.33, 1.51, 7.29], [0.91, 0.75, 9.51], [4.23, 4.27, 4.4], [7.54, 1.9, 3.12], [10.87, 10.85, 3.69], [5.14, 9.52, 7.14], [5.74, 5.07, 0.79], [2.6, 5.36, 2.91], [3.32, 1.26, 6.9], [10.15, 7.77, 12.42], [6.21, 11.21, 5.94], [6.55, 8.85, 8.88], [5.11, 0.98, 1.02], [4.48, 7.7, 5.85], [6.15, 4.69, 3.09], [8.58, 8.94, 7.67], [7.39, 0.62, 0.6], [1.79, 2.49, 8.18], [7.17, 4.78, 10.4], [7.86, 7.54, 0.26], [7.43, 6.44, 3.91], [5.19, 4.61, 6.56], [10.14, 10.21, 0.11], [3.26, 10.31, 8.19], [10.34, 1.99, 3.06], [4.16, 11.23, 10.09], [8.52, 10.57, 5.85], [5.52, 0.93, 6.49]]}}, "density": {"method": "It's an input.", "g_per_cm3": 2.33}, "pressure": {"method": "The static pressure at that density, in r²SCAN+rVV10 by our DFT code.", "known_error": "It was within 1.5 GPa of VASP's in 19 films. It depends on the quench, and isn't a prediction of a deposited film's stress.", "gpa": 0.5}, "thermal_conductivity": {"method": "Calculated by the harmonic theory of Allen and Feldman, in r²SCAN+rVV10 without spin, by our plane-wave PAW DFT code. That relaxed the cell's atoms again at its volume, to 0.003 eV/Å, and found its force constants by perturbation theory, at 500 eV and the k-point (¼, ¼, ¼). They were interpolated to 4×4×4 wavevectors. The long-ranged forces of the Born charges are left out in this cell, where the filled and empty levels at that k-point, which may be a defect's, lie within 0.5 eV, and the levels there are smeared by 0.05 eV. A mode's diffusivity sums its couplings to the others by the heat flux, and we gave that sum's delta function a Gaussian's standard deviation of 1.1 meV, which is four spacings of the lower half of the modes. The modes have Bose–Einstein statistics, and the structure is frozen at every temperature. Anharmonicity, the long free paths of sound waves, any electrons' heat and a film's interfaces are left out.", "known_error": "It failed its check, and can read far too low. For 17 films of silicon nitride, silicon and carbon at room temperature, it gave a median 0.7 of the measured value, and 0.4 to 1.0 for eight in ten. It told them apart no better than one constant does. Hydrogenated silicon came out at a third of the measured value, and a bulk diamond-like carbon at under a tenth. Three carbon films read 0.8 to 1.5 at room temperature, and 0.4 to 0.9 at 100 K.", "cautions": ["Some of these results are doubtful; see the notes after them."], "at_300_k_w_per_m_k": 0.715, "along_x_y_and_z_at_300_k_w_per_m_k": [0.734, 0.759, 0.653], "by_temperature_w_per_m_k": {"100 K": 0.444, "150 K": 0.575, "200 K": 0.647, "250 K": 0.689, "300 K": 0.715, "400 K": 0.744, "500 K": 0.758, "600 K": 0.766}, "notes_on_the_results": {"cautions": ["In this cell, halving or doubling the Gaussian changes the value at 100 K by 15%."]}}, "run_times": ["r²SCAN+rVV10 relaxation, perturbation theory and Allen–Feldman sums in our DFT code (100 atoms): 1,045 s on 16 vCPUs (AMD EPYC)."]}